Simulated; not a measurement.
{"material": "amorphous SiO₂/largely crystalline HfO₂ with an oxide layer of U, at 3.6×10¹⁴ cations/cm²", "family": "thinner and thicker dipole layers between amorphous silica and largely crystalline hafnia", "design": {"dopant": "U", "codopant": null, "share": 50, "cations": 4}, "added_cations_1e14_per_cm2": {"U": 3.63}, "method": "Learned potentials made this structure. NEP89 quenched the two films, and PET-MAD relaxed them, and then, with every mass set to 25 u, melted the middle of the stack at 5000 K, held it at 3200 K for 4.5 ps, cooled it to 1400 K in 9 ps and then to 100 K, and relaxed it. r²SCAN at 500 eV (PAW, Γ point, dipole correction) then relaxed it for up to 12 steps, towards 0.12 eV/Å. Atoms tagged 0 stayed where the potentials put them, and those tagged 2 moved as one body. The undoped stacks' and crystalline oxides' values were calculated beforehand in the DFT code, with the same PAW files. A threshold shift is the vacuum step of a blank, which is the same stack with a layer of HfO₂, less this stack's. The blank's layer has as many cations as this one. What HSE06 adds to the blank is taken from a blank with eight. No cell was tested for whether bonds still join the silica to the hafnia.", "check_against_measurements": "At this dose the method failed its check. With La, Al and Y, mean shifts from the blank were 0.165 V off, where predicting no shift gives 0.166, though the three came out in the measured order. From the stack with no layer, which wasn't the check's zero, they were 0.05 V off. The measured values were interpolated or scaled from other doses, and the other elements and quantities are unchecked at this one. No measured shift was compared for U.", "limits": "There is no silicon channel, gate metal or fixed charge, and the layer was put at the interface by hand. The potentials have no explicit long-range electrostatics. PET-MAD's energies favour large dipoles more than r²SCAN's do, so it probably exaggerates differences between layers. The slab's free faces can set its gap. The melt's height is fixed by an assumed volume for each oxide, which the added thickness mostly repeats.", "note": "This is one small glass. Its step scatters from glass to glass by 0.6 to 1.2 V, depending on the layer, so only the mean of many is a prediction. A state's shares are as the DFT code divides it among the atoms, and another division would give other shares.", "zero_of_the_shifts": "The blank only adds HfO₂ to HfO₂, which should shift nothing, yet its vacuum step lies 0.21 ± 0.05 V from that of the stack with no layer, for an unknown cause. So the zero of these shifts is unsure by about that much, and those from the blank were mostly more negative than the measured ones.", "threshold_shift_of_all_cells_V": {"mean": -0.295, "standard_error": 0.068, "cells": 122, "mean_from_the_stack_with_no_layer": -0.094}, "r2SCAN": {"vacuum_step_hafnia_less_silica_eV": -2.605, "slab_gap_eV": 0.248, "highest_filled_state_shares": {"O": 0.95, "Si": 0.04, "Hf": 0.01, "U": 0.0}, "lowest_empty_state_shares": {"O": 0.13, "Si": 0.0, "Hf": 0.0, "U": 0.87}, "threshold_shift_V": 0.763, "largest_force_left_eV_per_angstrom": 0.202, "dopants": {"U": {"effective_coordination_number": 4.46, "oxygen_bond_angstrom": 2.006, "share_of_its_oxygens_on_Si": 0.37, "share_of_its_oxygens_on_Hf": 0.47}}, "Si_O_Si_bridges": 38, "oxygens_on_one_Si": 20, "O_O_bonds": 0}, "structure_from_the_learned_potentials": {"cell_angstrom": [10.5, 10.5, 29.0], "elements": "O Si O Si O O O Si Si Si Si O O O O O O O Si O O O O O O O O Si Si O O O Si Si Si Si O O O O O Si O Si Si O O Si O O O Si Si Si O O Si O O O O O O O O O O Si Si O O Si O O O Hf Hf O O O O Hf Hf O O Hf O O O Hf Hf O Hf O O O O O O Hf Hf Hf O Hf Hf O O O O O O O O O Hf Hf Hf O O O O Hf Hf O O O Hf O O Hf O Hf Hf O Hf O O O O Hf O O O O O O O O O O O U O O O U U O U O", "tags": "0001110010001000011100110010001011000011000011100001111111001111101111101221112211222212211111211122221112111111111222212222221111212121221222221111111111111111", "positions_angstrom": [[5.39, 8.342, 6.068], [2.246, 3.444, 6.152], [2.34, 6.485, 8.136], [2.461, 8.704, 11.793], [9.004, 5.123, 10.946], [3.703, 7.934, 15.223], [1.194, 2.421, 5.434], [0.856, 8.887, 6.65], [3.371, 3.971, 14.698], [4.861, 2.137, 6.766], [2.404, 6.354, 6.506], [0.125, 1.775, 7.759], [9.315, 10.212, 10.894], [1.341, 10.381, 6.212], [5.27, 7.155, 8.383], [6.27, 3.005, 6.778], [5.158, 4.375, 8.626], [3.131, 3.776, 10.308], [10.381, 0.02, 12.104], [7.671, 9.323, 18.52], [3.773, 2.955, 5.859], [7.704, 4.504, 8.662], [9.738, 1.544, 15.162], [1.248, 6.691, 15.109], [3.962, 6.274, 6.138], [1.108, 8.76, 8.248], [2.559, 8.054, 10.301], [6.443, 4.4, 7.631], [5.823, 9.786, 6.681], [7.312, 9.922, 6.092], [6.047, 0.53, 12.14], [1.628, 7.661, 5.912], [2.692, 6.954, 14.393], [7.639, 4.449, 10.351], [0.986, 2.712, 8.739], [5.941, 8.342, 9.239], [6.418, 5.698, 6.639], [5.719, 9.681, 8.31], [1.084, 9.487, 11.845], [2.477, 7.533, 12.901], [4.353, 1.982, 8.317], [0.433, 1.247, 6.256], [5.031, 0.62, 6.208], [8.786, 10.09, 6.645], [2.212, 7.496, 19.041], [5.37, 8.598, 10.735], [3.672, 9.747, 12.171], [1.553, 7.498, 9.149], [9.752, 8.802, 6.382], [9.444, 0.815, 5.793], [1.853, 4.984, 5.816], [9.228, 2.784, 16.046], [0.067, 5.091, 10.489], [5.286, 9.569, 12.061], [6.147, 5.592, 13.885], [7.111, 0.642, 9.914], [6.486, 1.648, 10.976], [2.536, 3.853, 16.082], [0.121, 3.906, 9.386], [8.699, 10.322, 8.26], [7.561, 8.466, 9.573], [9.671, 9.974, 13.517], [4.575, 0.176, 15.371], [0.43, 6.565, 9.884], [1.549, 1.843, 9.958], [2.088, 3.343, 7.75], [0.915, 4.582, 11.762], [8.22, 9.984, 9.732], [4.34, 3.19, 9.452], [5.126, 2.39, 10.635], [0.451, 1.502, 12.311], [5.295, 6.881, 6.781], [0.233, 5.729, 17.769], [7.678, 0.51, 23.562], [7.35, 9.26, 21.749], [4.511, 5.663, 19.455], [1.726, 4.218, 17.807], [2.456, 8.927, 18.307], [10.119, 0.515, 23.511], [4.821, 9.266, 21.552], [0.773, 4.093, 19.879], [10.016, 6.093, 15.791], [0.987, 4.01, 22.037], [2.427, 4.008, 23.564], [4.868, 7.514, 23.511], [8.824, 5.76, 23.137], [7.501, 10.425, 16.15], [7.678, 4.01, 23.566], [2.1, 2.26, 21.75], [9.932, 2.35, 19.425], [7.306, 0.786, 18.011], [3.425, 0.732, 18.926], [1.89, 2.869, 11.719], [5.85, 0.484, 19.816], [2.428, 0.509, 23.564], [8.597, 0.784, 19.672], [5.902, 8.674, 13.295], [3.514, 7.572, 20.035], [7.35, 2.261, 21.75], [3.572, 5.759, 23.138], [3.573, 9.258, 23.137], [6.237, 4.011, 22.039], [4.953, 3.775, 15.338], [9.733, 5.6, 19.488], [9.434, 9.382, 19.539], [2.1, 9.26, 21.749], [5.771, 4.085, 19.97], [10.234, 4.019, 16.06], [0.801, 7.505, 19.854], [8.719, 3.953, 19.481], [5.308, 8.94, 17.786], [0.991, 2.283, 18.01], [1.245, 10.427, 15.982], [3.403, 5.513, 14.234], [4.785, 2.356, 19.374], [0.986, 0.51, 22.038], [8.824, 2.26, 23.139], [10.119, 4.015, 23.508], [10.073, 2.267, 21.553], [6.007, 7.268, 19.849], [7.678, 7.51, 23.563], [0.988, 7.51, 22.036], [8.823, 9.26, 23.138], [2.428, 7.508, 23.562], [10.072, 9.269, 21.552], [10.071, 5.769, 21.552], [4.365, 9.466, 19.421], [7.981, 5.742, 17.102], [5.976, 2.285, 17.812], [6.993, 7.476, 18.129], [2.1, 5.758, 21.749], [1.581, 0.307, 17.947], [6.237, 7.51, 22.038], [0.673, 0.426, 19.897], [6.237, 0.509, 22.037], [7.773, 3.308, 15.486], [7.35, 5.759, 21.751], [10.119, 7.515, 23.508], [2.669, 6.113, 18.322], [3.573, 2.259, 23.139], [4.822, 2.266, 21.555], [4.868, 4.014, 23.51], [4.868, 0.511, 23.51], [4.821, 5.768, 21.554], [3.455, 3.828, 18.909], [10.21, 9.906, 17.807], [8.669, 5.877, 14.37], [8.719, 7.336, 19.329], [2.974, 3.023, 13.479], [8.49, 7.675, 12.133], [6.587, 5.455, 11.076], [7.335, 6.543, 12.83], [5.468, 5.86, 17.658], [9.47, 8.12, 15.955], [6.56, 7.64, 15.903], [9.762, 10.037, 15.566], [6.487, 4.724, 16.148], [8.867, 2.106, 17.517], [5.462, 9.14, 15.492], [7.532, 2.933, 11.025]]}, "structure_after_r2SCAN": {"cell_angstrom": [10.5, 10.5, 29.0], "elements": "O Si O Si O O O Si Si Si Si O O O O O O O Si O O O O O O O O Si Si O O O Si Si Si Si O O O O O Si O Si Si O O Si O O O Si Si Si O O Si O O O O O O O O O O Si Si O O Si O O O Hf Hf O O O O Hf Hf O O Hf O O O Hf Hf O Hf O O O O O O Hf Hf Hf O Hf Hf O O O O O O O O O Hf Hf Hf O O O O Hf Hf O O O Hf O O Hf O Hf Hf O Hf O O O O Hf O O O O O O O O O O O U O O O U U O U O", "tags": "0001110010001000011100110010001011000011000011100001111111001111101111101221112211222212211111211122221112111111111222212222221111212121221222221111111111111111", "positions_angstrom": [[5.39, 8.342, 6.068], [2.246, 3.444, 6.152], [2.34, 6.485, 8.136], [2.337, 8.811, 11.7], [8.968, 5.16, 10.906], [3.368, 7.819, 15.132], [1.194, 2.421, 5.434], [0.856, 8.887, 6.65], [3.108, 3.997, 14.501], [4.861, 2.137, 6.766], [2.404, 6.354, 6.506], [0.125, 1.775, 7.759], [9.165, 10.336, 10.889], [1.341, 10.381, 6.212], [5.27, 7.155, 8.383], [6.27, 3.005, 6.778], [5.158, 4.375, 8.626], [3.068, 3.822, 10.25], [10.317, 0.151, 11.987], [7.287, 9.263, 18.232], [3.773, 2.955, 5.859], [7.704, 4.504, 8.662], [9.095, 1.543, 14.807], [0.868, 6.638, 14.946], [3.962, 6.274, 6.138], [1.108, 8.76, 8.248], [2.565, 8.051, 10.291], [6.443, 4.4, 7.631], [5.823, 9.786, 6.681], [7.312, 9.922, 6.092], [5.99, 0.568, 12.063], [1.628, 7.661, 5.912], [2.305, 6.939, 14.243], [7.644, 4.438, 10.312], [0.986, 2.712, 8.739], [5.941, 8.342, 9.239], [6.418, 5.698, 6.639], [5.719, 9.681, 8.31], [1.051, 9.719, 11.562], [2.102, 7.723, 12.856], [4.353, 1.982, 8.317], [0.433, 1.247, 6.256], [5.031, 0.62, 6.208], [8.786, 10.09, 6.645], [1.804, 7.404, 18.756], [5.372, 8.55, 10.763], [3.599, 9.783, 12.104], [1.553, 7.498, 9.149], [9.752, 8.802, 6.382], [9.444, 0.815, 5.793], [1.853, 4.984, 5.816], [8.718, 2.76, 15.803], [0.037, 5.125, 10.462], [5.201, 9.646, 11.986], [5.628, 5.94, 13.498], [7.015, 0.713, 9.821], [6.431, 1.704, 10.92], [2.226, 3.816, 15.844], [0.121, 3.906, 9.386], [8.699, 10.322, 8.26], [7.54, 8.498, 9.619], [9.68, 9.925, 13.361], [4.093, 0.102, 15.239], [0.397, 6.596, 9.862], [1.544, 1.809, 9.937], [2.088, 3.343, 7.75], [0.866, 4.66, 11.758], [8.139, 10.055, 9.698], [4.29, 3.217, 9.421], [5.079, 2.474, 10.643], [0.287, 1.644, 12.266], [5.295, 6.881, 6.781], [-0.131, 5.703, 17.49], [7.211, 0.426, 23.292], [6.883, 9.176, 21.478], [4.123, 5.572, 19.158], [1.337, 4.139, 17.541], [2.027, 8.848, 18.034], [9.652, 0.431, 23.241], [4.354, 9.183, 21.282], [0.319, 4.042, 19.602], [9.622, 6.059, 15.61], [0.52, 3.926, 21.767], [1.96, 3.925, 23.294], [4.401, 7.431, 23.24], [8.356, 5.676, 22.867], [6.968, 10.341, 15.901], [7.211, 3.926, 23.296], [1.633, 2.176, 21.479], [9.48, 2.303, 19.15], [6.836, 0.719, 17.776], [2.963, 0.644, 18.727], [1.8, 2.926, 11.629], [5.407, 0.375, 19.59], [1.961, 0.425, 23.293], [8.156, 0.727, 19.417], [5.807, 8.772, 13.239], [3.081, 7.485, 19.772], [6.883, 2.178, 21.48], [3.105, 5.676, 22.868], [3.106, 9.175, 22.867], [5.77, 3.928, 21.768], [4.694, 4.031, 15.108], [9.312, 5.546, 19.204], [9.01, 9.343, 19.284], [1.633, 9.176, 21.479], [5.328, 3.988, 19.7], [9.785, 3.957, 15.798], [0.396, 7.392, 19.576], [8.291, 3.901, 19.143], [4.901, 8.889, 17.57], [0.58, 2.221, 17.779], [0.775, 10.565, 15.74], [2.952, 5.497, 13.934], [4.314, 2.265, 19.118], [0.52, 0.426, 21.768], [8.357, 2.177, 22.869], [9.652, 3.932, 23.238], [9.606, 2.183, 21.283], [5.556, 7.225, 19.621], [7.211, 7.426, 23.293], [0.521, 7.426, 21.765], [8.356, 9.176, 22.868], [1.96, 7.425, 23.291], [9.605, 9.186, 21.282], [9.604, 5.685, 21.282], [3.917, 9.379, 19.198], [7.753, 5.87, 16.914], [5.429, 2.058, 17.556], [6.614, 7.425, 17.966], [1.633, 5.675, 21.479], [1.164, 0.247, 17.733], [5.77, 7.426, 21.767], [0.212, 0.331, 19.62], [5.77, 0.426, 21.767], [7.24, 3.373, 15.47], [6.883, 5.676, 21.481], [9.652, 7.431, 23.238], [2.297, 6.036, 18.025], [3.106, 2.175, 22.869], [4.355, 2.182, 21.285], [4.401, 3.93, 23.24], [4.402, 0.428, 23.239], [4.354, 5.685, 21.284], [3.01, 3.753, 18.668], [9.822, 9.757, 17.518], [7.997, 5.739, 14.324], [8.296, 7.297, 19.184], [2.897, 2.932, 13.342], [8.444, 7.708, 12.168], [6.534, 5.471, 10.952], [7.005, 6.765, 12.545], [5.203, 5.765, 17.419], [9.088, 8.102, 15.501], [6.188, 7.528, 15.735], [9.347, 10.061, 15.335], [6.248, 5.152, 15.609], [8.472, 1.954, 17.236], [5.055, 9.106, 15.36], [7.509, 2.954, 11.018]]}, "run_times": ["melt and quench of 2 cells with the learned potential PET-MAD, 64 runs (160 atoms): 1,976 to 4,891 s each on 4 vCPUs (AMD EPYC, Intel Xeon).", "r²SCAN relaxation, 128 runs (160 atoms): 357 to 4,882 s each on 16 vCPUs (AMD EPYC, Intel Xeon).", "HSE06 single point, 4 runs (160 atoms): 571 to 777 s each on 16 vCPUs (AMD EPYC)."]}